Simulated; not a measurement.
{"formula": "K2AgIrBr6", "space_group": "R-3", "property": "band gap", "method": {"name": "HSE06, without phonons or spin–orbit coupling, but for the values that name the coupling", "program": "dft", "known_error": "In our tests on nine compounds of Pd, Pt or Ir without moments, none an oxide, fluoride or chloride, HSE06 missed the measured gap by 0.3 eV on average, either way."}, "notes": ["In our tests on eight semiconductors of Ru or Ir, HSE06's gaps were 0.3 eV wider than measured on average, and r²SCAN's were the nearer in six.", "The change that spin–orbit coupling makes to the gap is from HSE06 made self-consistent with it.", "Coordinates of k are in the reciprocal axes of the conventional cell."], "values": {"band_gap_eV": 2.15, "gap_type": "direct", "valence_top_at": "zone-boundary point k = (0, 0.5, 1)", "conduction_bottom_at": "zone-boundary point k = (0, 0.5, 1)", "least_direct_gap_eV": 2.15, "band_gap_with_spin_orbit_eV": 2.05, "least_direct_gap_with_spin_orbit_eV": 2.05}, "structure": {"cell": {"a": 7.544, "c": 17.014}, "sites": [["K", "6c", 0, 0, 0.2466], ["Ag", "3a", 0, 0, 0], ["Ir", "3b", 0, 0, 0.5], ["Br", "18f", 0.0286, 0.4411, 0.2502]], "relaxed_in": "r²SCAN+rVV10", "starting_structure": "a calculated one from the Alexandria database"}, "ground_state": {"method": "r²SCAN+rVV10", "program": "dft", "energy_above_hull_meV_per_atom": 29, "band_gap_eV": 1.22, "band_gap_with_spin_orbit_eV": 1.11, "magnetic_order": "none"}, "run_times": {"this_property": ["HSE06 single point, 2 runs (10 atoms): 11 s (16 k-points) and 60 s (4×4×4 k-mesh) on 16 vCPUs (Intel Xeon).", "HSE06+SOC single point (10 atoms, 16 k-points): 24 s on 16 vCPUs (AMD EPYC).", "Together these used 25 vCPU-minutes."]}}